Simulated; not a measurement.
{"material": "amorphous Ti₀.₉Si₀.₁O₂ on 4H-SiC", "family": "amorphous insulators on GaN and silicon carbide", "design": {"channel": "4H-SiC", "host": "Ti", "guest": "Si", "share": 0.1, "nitrogen": 0}, "what": "one periodic stack of amorphous Ti₀.₉Si₀.₁O₂ and 4H-SiC(0001), with two interfaces", "formula": "Ti29C120H24O76Si123", "method": "Quenched from the melt with the learned potential PET-MAD, and partly relaxed in r²SCAN with the channel's inner planes held. The barriers use this stack's line-up, HSE06 edges for the channel, and dielectric-dependent PBE0 edges for the vibrating glass. The channel is two mirrored halves, whose backs are capped with hydrogen and face each other across a gap.", "check_against_measurements": {"summary": "Barriers for holes were compared with 18 photoemission values from three groups, mostly of simple oxides on GaN. A change of insulator within one group's values was 0.63 eV off, against 1.03 eV for predicting no change, but among the metal oxides alone it was hardly better than predicting no change. Barriers for electrons failed the same check (1.6 eV off, no better than no change), and oxynitrides, the interface's own dipole and the other properties are unchecked.", "properties": {"barrier for holes": {"bar": "missed, with an error in a change of 0.63 eV, where 0.5 was allowed and predicting no change gives 1.03", "least_change_taken_as_resolved": "0.65 eV"}}, "failed": {"barrier for electrons": "an error in a change of 1.63 eV, against a bar of 0.50 and 1.60 for predicting no change"}}, "caveats": ["The hybrid's gaps of these glasses can miss those of real films by about 2 eV either way. Silica's is 9.9 eV against a measured 8.9 (Afanas'ev and Stesmans, 2000), and MgO's barriers on GaN are 2.3 eV for holes and 0.1 for electrons, against a measured 1.2 and 2.8 (Supardan and colleagues, 2019)."], "caution": "Some of these results are doubtful; see the notes after them.", "quench_ps": 13.8, "barriers_ev": {"electrons": -0.176, "holes": 2.04}, "r2scan_gap_at_one_k_point_ev": 1.771, "largest_force_left_ev_angstrom": 0.053, "structure_from_learned_potential": {"lattice_angstrom": [[9.228, 5.328, 0.0], [-9.228, 5.328, 0.0], [0.0, 0.0, 44.948]], "sites_fractional": [["Si", 0.0011, 0.5043, 0.6096], ["Si", 0.1713, 0.8389, 0.6113], ["Si", 0.9945, 0.0049, 0.6105], ["Si", 0.1646, 0.341, 0.6103], ["Si", 0.3331, 0.6735, 0.61], ["Si", 0.3266, 0.1729, 0.6111], ["Si", 0.4966, 0.4989, 0.6103], ["Si", 0.6635, 0.8322, 0.609], ["Si", 0.5017, 0.0032, 0.608], ["Si", 0.6623, 0.3313, 0.6084], ["Si", 0.8244, 0.6584, 0.6118], ["Si", 0.8304, 0.168, 0.6099], ["C", 0.1668, 0.6718, 0.5956], ["C", 0.3333, 0.0067, 0.5965], ["C", 0.1617, 0.1708, 0.596], ["C", 0.3331, 0.5049, 0.5965], ["C", 0.499, 0.8352, 0.595], ["C", 0.4962, 0.3338, 0.5955], ["C", 0.6638, 0.6652, 0.596], ["C", 0.8287, 0.0007, 0.5954], ["C", 0.6667, 0.1683, 0.5948], ["C", 0.8316, 0.4991, 0.5958], ["C", 0.997, 0.8332, 0.5995], ["C", 0.9974, 0.3351, 0.596], ["Si", 0.1669, 0.6679, 0.5538], ["Si", 0.3331, 0.0015, 0.5541], ["Si", 0.1658, 0.1675, 0.554], ["Si", 0.3334, 0.5009, 0.5541], ["Si", 0.4997, 0.8333, 0.5534], ["Si", 0.4989, 0.3332, 0.5537], ["Si", 0.6662, 0.666, 0.554], ["Si", 0.8326, 0.0003, 0.5537], ["Si", 0.6669, 0.1669, 0.5532], ["Si", 0.8332, 0.5001, 0.5539], ["Si", 0.9993, 0.8329, 0.5551], ["Si", 0.9996, 0.3333, 0.5539], ["C", 0.1667, 0.5, 0.5398], ["C", 0.3333, 0.8333, 0.5398], ["C", 0.1667, 1.0, 0.5398], ["C", 0.3333, 0.3333, 0.5398], ["C", 0.5, 0.6667, 0.5398], ["C", 0.5, 0.1667, 0.5398], ["C", 0.6667, 0.5, 0.5398], ["C", 0.8333, 0.8333, 0.5398], ["C", 0.6667, 1.0, 0.5398], ["C", 0.8333, 0.3333, 0.5398], ["C", 0.0, 0.6667, 0.5398], ["C", 0.0, 0.1667, 0.5398], ["Si", 0.1667, 0.5, 0.4977], ["Si", 0.3333, 0.8333, 0.4977], ["Si", 0.1667, 1.0, 0.4977], ["Si", 0.3333, 0.3333, 0.4977], ["Si", 0.5, 0.6667, 0.4977], ["Si", 0.5, 0.1667, 0.4977], ["Si", 0.6667, 0.5, 0.4977], ["Si", 0.8333, 0.8333, 0.4977], ["Si", 0.6667, 1.0, 0.4977], ["Si", 0.8333, 0.3333, 0.4977], ["Si", 0.0, 0.6667, 0.4977], ["Si", 0.0, 0.1667, 0.4977], ["C", 0.1667, 0.6667, 0.4836], ["C", 0.3333, 0.0, 0.4836], ["C", 0.1667, 0.1667, 0.4836], ["C", 0.3333, 0.5, 0.4836], ["C", 0.5, 0.8333, 0.4836], ["C", 0.5, 0.3333, 0.4836], ["C", 0.6667, 0.6667, 0.4836], ["C", 0.8333, 0.0, 0.4836], ["C", 0.6667, 0.1667, 0.4836], ["C", 0.8333, 0.5, 0.4836], ["C", 0.0, 0.8333, 0.4836], ["C", 0.0, 0.3333, 0.4836], ["Si", 0.1667, 0.6667, 0.4416], ["Si", 0.3333, 0.0, 0.4416], ["Si", 0.1667, 0.1667, 0.4416], ["Si", 0.3333, 0.5, 0.4416], ["Si", 0.5, 0.8333, 0.4416], ["Si", 0.5, 0.3333, 0.4416], ["Si", 0.6667, 0.6667, 0.4416], ["Si", 0.8333, 0.0, 0.4416], ["Si", 0.6667, 0.1667, 0.4416], ["Si", 0.8333, 0.5, 0.4416], ["Si", 0.0, 0.8333, 0.4416], ["Si", 0.0, 0.3333, 0.4416], ["C", 1.0, 0.5, 0.4278], ["C", 0.1667, 0.8333, 0.4278], ["C", 0.0, 0.0, 0.4278], ["C", 0.1667, 0.3333, 0.4278], ["C", 0.3333, 0.6667, 0.4278], ["C", 0.3333, 0.1667, 0.4278], ["C", 0.5, 0.5, 0.4278], ["C", 0.6667, 0.8333, 0.4278], ["C", 0.5, 1.0, 0.4278], ["C", 0.6667, 0.3333, 0.4278], ["C", 0.8333, 0.6667, 0.4278], ["C", 0.8333, 0.1667, 0.4278], ["Si", 1.0, 0.5, 0.3856], ["Si", 0.1667, 0.8333, 0.3856], ["Si", 0.0, 0.0, 0.3856], ["Si", 0.1667, 0.3333, 0.3856], ["Si", 0.3333, 0.6667, 0.3856], ["Si", 0.3333, 0.1667, 0.3856], ["Si", 0.5, 0.5, 0.3856], ["Si", 0.6667, 0.8333, 0.3856], ["Si", 0.5, 1.0, 0.3856], ["Si", 0.6667, 0.3333, 0.3856], ["Si", 0.8333, 0.6667, 0.3856], ["Si", 0.8333, 0.1667, 0.3856], ["C", 0.1667, 0.6667, 0.3716], ["C", 0.3333, 0.0, 0.3716], ["C", 0.1667, 0.1667, 0.3716], ["C", 0.3333, 0.5, 0.3716], ["C", 0.5, 0.8333, 0.3716], ["C", 0.5, 0.3333, 0.3716], ["C", 0.6667, 0.6667, 0.3716], ["C", 0.8333, 0.0, 0.3716], ["C", 0.6667, 0.1667, 0.3716], ["C", 0.8333, 0.5, 0.3716], ["C", 0.0, 0.8333, 0.3716], ["C", 0.0, 0.3333, 0.3716], ["H", 0.1667, 0.6667, 0.3478], ["H", 0.3333, 0.0, 0.3478], ["H", 0.1667, 0.1667, 0.3478], ["H", 0.3333, 0.5, 0.3478], ["H", 0.5, 0.8333, 0.3478], ["H", 0.5, 0.3333, 0.3478], ["H", 0.6667, 0.6667, 0.3478], ["H", 0.8333, 0.0, 0.3478], ["H", 0.6667, 0.1667, 0.3478], ["H", 0.8333, 0.5, 0.3478], ["H", 0.0, 0.8333, 0.3478], ["H", 0.0, 0.3333, 0.3478], ["Si", 0.0035, 0.5056, 0.9988], ["Si", 0.1645, 0.8341, 0.9999], ["Si", 0.0003, 0.0028, 0.0006], ["Si", 0.1632, 0.3331, 0.9993], ["Si", 0.3363, 0.6705, 0.0012], ["Si", 0.3349, 0.1711, 0.9998], ["Si", 0.4986, 0.4974, 0.9986], ["Si", 0.6655, 0.8371, 0.0002], ["Si", 0.4977, 0.0004, 0.0017], ["Si", 0.6637, 0.3356, 0.0013], ["Si", 0.8339, 0.6714, 0.9985], ["Si", 0.8288, 0.1734, 0.9981], ["C", 0.1687, 0.6702, 0.014], ["C", 0.3303, 0.0006, 0.0136], ["C", 0.1664, 0.169, 0.0138], ["C", 0.3323, 0.5008, 0.013], ["C", 0.4999, 0.8352, 0.0151], ["C", 0.4991, 0.3355, 0.0152], ["C", 0.6657, 0.6683, 0.0126], ["C", 0.8333, 0.0054, 0.0127], ["C", 0.6635, 0.1681, 0.0149], ["C", 0.8348, 0.5039, 0.0126], ["C", 0.9996, 0.8353, 0.0142], ["C", 0.9982, 0.3364, 0.0131], ["Si", 0.1669, 0.6672, 0.056], ["Si", 0.3326, 0.0002, 0.0559], ["Si", 0.1667, 0.1672, 0.0558], ["Si", 0.3332, 0.4998, 0.0556], ["Si", 0.5, 0.8335, 0.0566], ["Si", 0.4997, 0.3337, 0.0563], ["Si", 0.6666, 0.6666, 0.0553], ["Si", 0.8334, 0.0014, 0.0554], ["Si", 0.6664, 0.1669, 0.0562], ["Si", 0.8338, 0.5009, 0.0554], ["Si", 0.9999, 0.8335, 0.056], ["Si", 0.9994, 0.3338, 0.0554], ["C", 0.1667, 0.5, 0.0699], ["C", 0.3333, 0.8333, 0.0699], ["C", 0.1667, 1.0, 0.0699], ["C", 0.3333, 0.3333, 0.0699], ["C", 0.5, 0.6667, 0.0699], ["C", 0.5, 0.1667, 0.0699], ["C", 0.6667, 0.5, 0.0699], ["C", 0.8333, 0.8333, 0.0699], ["C", 0.6667, 1.0, 0.0699], ["C", 0.8333, 0.3333, 0.0699], ["C", 0.0, 0.6667, 0.0699], ["C", 0.0, 0.1667, 0.0699], ["Si", 0.1667, 0.5, 0.112], ["Si", 0.3333, 0.8333, 0.112], ["Si", 0.1667, 1.0, 0.112], ["Si", 0.3333, 0.3333, 0.112], ["Si", 0.5, 0.6667, 0.112], ["Si", 0.5, 0.1667, 0.112], ["Si", 0.6667, 0.5, 0.112], ["Si", 0.8333, 0.8333, 0.112], ["Si", 0.6667, 1.0, 0.112], ["Si", 0.8333, 0.3333, 0.112], ["Si", 0.0, 0.6667, 0.112], ["Si", 0.0, 0.1667, 0.112], ["C", 0.1667, 0.6667, 0.1261], ["C", 0.3333, 0.0, 0.1261], ["C", 0.1667, 0.1667, 0.1261], ["C", 0.3333, 0.5, 0.1261], ["C", 0.5, 0.8333, 0.1261], ["C", 0.5, 0.3333, 0.1261], ["C", 0.6667, 0.6667, 0.1261], ["C", 0.8333, 0.0, 0.1261], ["C", 0.6667, 0.1667, 0.1261], ["C", 0.8333, 0.5, 0.1261], ["C", 0.0, 0.8333, 0.1261], ["C", 0.0, 0.3333, 0.1261], ["Si", 0.1667, 0.6667, 0.1681], ["Si", 0.3333, 0.0, 0.1681], ["Si", 0.1667, 0.1667, 0.1681], ["Si", 0.3333, 0.5, 0.1681], ["Si", 0.5, 0.8333, 0.1681], ["Si", 0.5, 0.3333, 0.1681], ["Si", 0.6667, 0.6667, 0.1681], ["Si", 0.8333, 0.0, 0.1681], ["Si", 0.6667, 0.1667, 0.1681], ["Si", 0.8333, 0.5, 0.1681], ["Si", 0.0, 0.8333, 0.1681], ["Si", 0.0, 0.3333, 0.1681], ["C", 1.0, 0.5, 0.1819], ["C", 0.1667, 0.8333, 0.1819], ["C", 0.0, 0.0, 0.1819], ["C", 0.1667, 0.3333, 0.1819], ["C", 0.3333, 0.6667, 0.1819], ["C", 0.3333, 0.1667, 0.1819], ["C", 0.5, 0.5, 0.1819], ["C", 0.6667, 0.8333, 0.1819], ["C", 0.5, 1.0, 0.1819], ["C", 0.6667, 0.3333, 0.1819], ["C", 0.8333, 0.6667, 0.1819], ["C", 0.8333, 0.1667, 0.1819], ["Si", 1.0, 0.5, 0.2241], ["Si", 0.1667, 0.8333, 0.2241], ["Si", 0.0, 0.0, 0.2241], ["Si", 0.1667, 0.3333, 0.2241], ["Si", 0.3333, 0.6667, 0.2241], ["Si", 0.3333, 0.1667, 0.2241], ["Si", 0.5, 0.5, 0.2241], ["Si", 0.6667, 0.8333, 0.2241], ["Si", 0.5, 1.0, 0.2241], ["Si", 0.6667, 0.3333, 0.2241], ["Si", 0.8333, 0.6667, 0.2241], ["Si", 0.8333, 0.1667, 0.2241], ["C", 0.1667, 0.6667, 0.2381], ["C", 0.3333, 0.0, 0.2381], ["C", 0.1667, 0.1667, 0.2381], ["C", 0.3333, 0.5, 0.2381], ["C", 0.5, 0.8333, 0.2381], ["C", 0.5, 0.3333, 0.2381], ["C", 0.6667, 0.6667, 0.2381], ["C", 0.8333, 0.0, 0.2381], ["C", 0.6667, 0.1667, 0.2381], ["C", 0.8333, 0.5, 0.2381], ["C", 0.0, 0.8333, 0.2381], ["C", 0.0, 0.3333, 0.2381], ["H", 0.1667, 0.6667, 0.2619], ["H", 0.3333, 0.0, 0.2619], ["H", 0.1667, 0.1667, 0.2619], ["H", 0.3333, 0.5, 0.2619], ["H", 0.5, 0.8333, 0.2619], ["H", 0.5, 0.3333, 0.2619], ["H", 0.6667, 0.6667, 0.2619], ["H", 0.8333, 0.0, 0.2619], ["H", 0.6667, 0.1667, 0.2619], ["H", 0.8333, 0.5, 0.2619], ["H", 0.0, 0.8333, 0.2619], ["H", 0.0, 0.3333, 0.2619], ["O", 0.2219, 0.7024, 0.6964], ["Ti", 0.5826, 0.0082, 0.7302], ["Ti", 0.6249, 0.162, 0.944], ["O", 0.649, 0.3266, 0.965], ["O", 0.1174, 0.1423, 0.82], ["O", 0.6576, 0.8201, 0.6452], ["O", 0.669, 0.947, 0.7553], ["O", 0.1797, 0.5106, 0.9152], ["Ti", 0.5569, 0.442, 0.7963], ["Ti", 0.4605, 0.3247, 0.9355], ["O", 0.2565, 0.7157, 0.8361], ["O", 0.1499, 0.3232, 0.9633], ["O", 0.6473, 0.3151, 0.6447], ["O", 0.3966, 0.4604, 0.8079], ["Ti", 0.1543, 0.328, 0.9229], ["Ti", 0.1947, 0.6489, 0.9385], ["O", 0.0962, 0.8109, 0.7489], ["Ti", 0.638, 0.1671, 0.6728], ["O", 0.0057, 0.8517, 0.8055], ["O", 0.3348, 0.6934, 0.6464], ["O", 0.9791, 0.4238, 0.7013], ["Ti", 0.3466, 0.6526, 0.7264], ["O", 0.4971, 0.995, 0.9647], ["O", 0.6479, 0.6173, 0.6962], ["Ti", 0.1406, 0.7767, 0.8181], ["O", 0.5785, 0.3262, 0.8241], ["O", 0.6485, 0.8431, 0.9642], ["O", 0.8285, 0.9546, 0.8088], ["O", 0.504, 0.6625, 0.7464], ["O", 0.0052, 0.9933, 0.9638], ["Ti", 0.9138, 0.7145, 0.7658], ["O", 0.206, 0.5714, 0.7546], ["Ti", 0.6371, 0.4798, 0.6722], ["O", 0.9709, 0.9397, 0.8572], ["O", 0.9049, 0.3306, 0.7597], ["O", 0.2813, 0.4677, 0.8558], ["O", 0.2763, 0.9092, 0.7932], ["Si", 0.0251, 0.8644, 0.8805], ["O", 0.9791, 0.0252, 0.646], ["O", 0.4257, 0.3262, 0.6987], ["O", 0.0352, 0.5325, 0.9628], ["O", 0.1004, 0.1954, 0.6931], ["Ti", 0.4768, 0.2369, 0.7298], ["Ti", 0.5316, 0.8376, 0.9343], ["O", 0.6058, 0.4765, 0.9092], ["Ti", 0.9203, 0.0983, 0.6764], ["O", 0.5098, 0.3592, 0.76], ["Ti", 0.8019, 0.1336, 0.8899], ["Ti", 0.1316, 0.517, 0.6771], ["O", 0.3074, 0.3096, 0.9136], ["O", 0.5708, 0.7276, 0.9118], ["O", 0.6337, 0.0831, 0.819], ["O", 0.8206, 0.1661, 0.6467], ["Ti", 0.6641, 0.9373, 0.8286], ["O", 0.4896, 0.4794, 0.647], ["Ti", 0.2767, 0.3068, 0.6752], ["Si", 0.266, 0.9155, 0.7569], ["O", 0.1154, 0.9515, 0.9096], ["Ti", 0.4453, 0.6303, 0.8402], ["O", 0.8309, 0.8095, 0.7512], ["Ti", 0.3481, 0.8514, 0.6711], ["Ti", 0.6591, 0.7766, 0.7695], ["O", 0.8189, 0.9296, 0.6961], ["Ti", 0.0082, 0.8516, 0.943], ["O", 0.7866, 0.6141, 0.6471], ["O", 0.6695, 0.3428, 0.6982], ["O", 0.3453, 0.1811, 0.9641], ["O", 0.7719, 0.0051, 0.8629], ["O", 0.7442, 0.1307, 0.7001], ["O", 0.6195, 0.1878, 0.7439], ["O", 0.5152, 0.0028, 0.6445], ["O", 0.2101, 0.8566, 0.6475], ["O", 0.8793, 0.7431, 0.8995], ["O", 0.3041, 0.1901, 0.6468], ["Ti", 0.3403, 0.8406, 0.8694], ["O", 0.9871, 0.2101, 0.903], ["O", 0.5081, 0.8226, 0.699], ["O", 0.2863, 0.5017, 0.6981], ["O", 0.3183, 0.078, 0.7443], ["O", 0.4245, 0.0301, 0.8608], ["O", 0.4984, 0.8146, 0.8585], ["O", 0.468, 0.0504, 0.6942], ["O", 0.3305, 0.7993, 0.9111], ["Ti", 0.825, 0.3743, 0.7279], ["O", 0.7062, 0.6197, 0.7894], ["O", 0.492, 0.4772, 0.963], ["O", 0.5236, 0.2001, 0.9181], ["O", 0.8512, 0.5404, 0.7431], ["O", 0.1504, 0.8227, 0.9622], ["O", 0.348, 0.6885, 0.9636], ["O", 0.0941, 0.3916, 0.808], ["O", 0.0122, 0.6158, 0.7966], ["O", 0.1705, 0.3667, 0.6468], ["O", 0.5512, 0.7597, 0.8068], ["Si", 0.9819, 0.976, 0.8216], ["O", 0.851, 0.6933, 0.9621], ["Ti", 0.2128, 0.3423, 0.8248], ["Ti", 0.6699, 0.6435, 0.8945], ["Ti", 0.5904, 0.1864, 0.8452], ["O", 0.7424, 0.2486, 0.8715], ["O", 0.1235, 0.8127, 0.8618], ["O", 0.382, 0.8704, 0.7432], ["O", 0.8065, 0.1876, 0.9628], ["Ti", 0.0507, 0.4781, 0.7786], ["Ti", 0.6493, 0.7823, 0.6846], ["O", 0.019, 0.5159, 0.6454], ["O", 0.6497, 0.024, 0.9168], ["O", 0.5943, 0.6202, 0.8561]]}, "structure_after_r2scan": {"lattice_angstrom": [[9.228, 5.328, 0.0], [-9.228, 5.328, 0.0], [0.0, 0.0, 44.948]], "sites_fractional": [["Si", 0.003, 0.502, 0.6094], ["Si", 0.1728, 0.8359, 0.6114], ["Si", 0.9965, 0.0031, 0.6102], ["Si", 0.1656, 0.3373, 0.61], ["Si", 0.335, 0.6699, 0.6092], ["Si", 0.3282, 0.1695, 0.6105], ["Si", 0.4983, 0.4956, 0.6103], ["Si", 0.6658, 0.8297, 0.6089], ["Si", 0.503, 0.0, 0.6078], ["Si", 0.6633, 0.3277, 0.6081], ["Si", 0.8255, 0.6554, 0.6117], ["Si", 0.8316, 0.1655, 0.6096], ["C", 0.1681, 0.6694, 0.5955], ["C", 0.3344, 0.0036, 0.5966], ["C", 0.1633, 0.1683, 0.5957], ["C", 0.3344, 0.5015, 0.5965], ["C", 0.5009, 0.8326, 0.5949], ["C", 0.4979, 0.3315, 0.5955], ["C", 0.6649, 0.6626, 0.5961], ["C", 0.8303, 0.9985, 0.5954], ["C", 0.6675, 0.1654, 0.5946], ["C", 0.8332, 0.4965, 0.5959], ["C", 0.9985, 0.831, 0.5999], ["C", 0.9987, 0.3329, 0.596], ["Si", 0.167, 0.6675, 0.5537], ["Si", 0.3333, 0.0009, 0.5541], ["Si", 0.1659, 0.1672, 0.5539], ["Si", 0.3338, 0.5003, 0.554], ["Si", 0.5001, 0.8329, 0.5533], ["Si", 0.4992, 0.3328, 0.5537], ["Si", 0.6662, 0.6654, 0.554], ["Si", 0.8327, 0.9999, 0.5536], ["Si", 0.6671, 0.1664, 0.5531], ["Si", 0.8334, 0.4995, 0.5539], ["Si", 0.9996, 0.8324, 0.5551], ["Si", 0.9996, 0.3329, 0.5538], ["C", 0.1667, 0.5, 0.5398], ["C", 0.3333, 0.8333, 0.5398], ["C", 0.1667, 1.0, 0.5398], ["C", 0.3333, 0.3333, 0.5398], ["C", 0.5, 0.6667, 0.5398], ["C", 0.5, 0.1667, 0.5398], ["C", 0.6667, 0.5, 0.5398], ["C", 0.8333, 0.8333, 0.5398], ["C", 0.6667, 1.0, 0.5398], ["C", 0.8333, 0.3333, 0.5398], ["C", 0.0, 0.6667, 0.5398], ["C", 0.0, 0.1667, 0.5398], ["Si", 0.1667, 0.5, 0.4977], ["Si", 0.3333, 0.8333, 0.4977], ["Si", 0.1667, 1.0, 0.4977], ["Si", 0.3333, 0.3333, 0.4977], ["Si", 0.5, 0.6667, 0.4977], ["Si", 0.5, 0.1667, 0.4977], ["Si", 0.6667, 0.5, 0.4977], ["Si", 0.8333, 0.8333, 0.4977], ["Si", 0.6667, 1.0, 0.4977], ["Si", 0.8333, 0.3333, 0.4977], ["Si", 0.0, 0.6667, 0.4977], ["Si", 0.0, 0.1667, 0.4977], ["C", 0.1667, 0.6667, 0.4836], ["C", 0.3333, 0.0, 0.4836], ["C", 0.1667, 0.1667, 0.4836], ["C", 0.3333, 0.5, 0.4836], ["C", 0.5, 0.8333, 0.4836], ["C", 0.5, 0.3333, 0.4836], ["C", 0.6667, 0.6667, 0.4836], ["C", 0.8333, 0.0, 0.4836], ["C", 0.6667, 0.1667, 0.4836], ["C", 0.8333, 0.5, 0.4836], ["C", 0.0, 0.8333, 0.4836], ["C", 0.0, 0.3333, 0.4836], ["Si", 0.1667, 0.6667, 0.4416], ["Si", 0.3333, 0.0, 0.4416], ["Si", 0.1667, 0.1667, 0.4416], ["Si", 0.3333, 0.5, 0.4416], ["Si", 0.5, 0.8333, 0.4416], ["Si", 0.5, 0.3333, 0.4416], ["Si", 0.6667, 0.6667, 0.4416], ["Si", 0.8333, 0.0, 0.4416], ["Si", 0.6667, 0.1667, 0.4416], ["Si", 0.8333, 0.5, 0.4416], ["Si", 0.0, 0.8333, 0.4416], ["Si", 0.0, 0.3333, 0.4416], ["C", 1.0, 0.5, 0.4278], ["C", 0.1667, 0.8333, 0.4278], ["C", 0.0, 0.0, 0.4278], ["C", 0.1667, 0.3333, 0.4278], ["C", 0.3333, 0.6667, 0.4278], ["C", 0.3333, 0.1667, 0.4278], ["C", 0.5, 0.5, 0.4278], ["C", 0.6667, 0.8333, 0.4278], ["C", 0.5, 1.0, 0.4278], ["C", 0.6667, 0.3333, 0.4278], ["C", 0.8333, 0.6667, 0.4278], ["C", 0.8333, 0.1667, 0.4278], ["Si", 1.0, 0.5, 0.3856], ["Si", 0.1667, 0.8333, 0.3856], ["Si", 0.0, 0.0, 0.3856], ["Si", 0.1667, 0.3333, 0.3856], ["Si", 0.3333, 0.6667, 0.3856], ["Si", 0.3333, 0.1667, 0.3856], ["Si", 0.5, 0.5, 0.3856], ["Si", 0.6667, 0.8333, 0.3856], ["Si", 0.5, 1.0, 0.3856], ["Si", 0.6667, 0.3333, 0.3856], ["Si", 0.8333, 0.6667, 0.3856], ["Si", 0.8333, 0.1667, 0.3856], ["C", 0.1667, 0.6667, 0.3716], ["C", 0.3333, 0.0, 0.3716], ["C", 0.1667, 0.1667, 0.3716], ["C", 0.3333, 0.5, 0.3716], ["C", 0.5, 0.8333, 0.3716], ["C", 0.5, 0.3333, 0.3716], ["C", 0.6667, 0.6667, 0.3716], ["C", 0.8333, 0.0, 0.3716], ["C", 0.6667, 0.1667, 0.3716], ["C", 0.8333, 0.5, 0.3716], ["C", 0.0, 0.8333, 0.3716], ["C", 0.0, 0.3333, 0.3716], ["H", 0.1667, 0.6667, 0.3478], ["H", 0.3333, 0.0, 0.3478], ["H", 0.1667, 0.1667, 0.3478], ["H", 0.3333, 0.5, 0.3478], ["H", 0.5, 0.8333, 0.3478], ["H", 0.5, 0.3333, 0.3478], ["H", 0.6667, 0.6667, 0.3478], ["H", 0.8333, 0.0, 0.3478], ["H", 0.6667, 0.1667, 0.3478], ["H", 0.8333, 0.5, 0.3478], ["H", 0.0, 0.8333, 0.3478], ["H", 0.0, 0.3333, 0.3478], ["Si", 0.0048, 0.503, 0.9989], ["Si", 0.1663, 0.8319, 0.0003], ["Si", 0.0017, 0.0006, 0.0003], ["Si", 0.1642, 0.3305, 0.9997], ["Si", 0.337, 0.6675, 0.0012], ["Si", 0.3355, 0.1683, 0.0001], ["Si", 0.4997, 0.4949, 0.9988], ["Si", 0.6662, 0.8341, 0.0005], ["Si", 0.4985, 0.9977, 0.0016], ["Si", 0.6639, 0.3321, 0.0011], ["Si", 0.8351, 0.6697, 0.9982], ["Si", 0.83, 0.1708, 0.9982], ["C", 0.1697, 0.6679, 0.0141], ["C", 0.3319, 0.9987, 0.0137], ["C", 0.1672, 0.1666, 0.0139], ["C", 0.3333, 0.4986, 0.013], ["C", 0.5005, 0.8329, 0.015], ["C", 0.5, 0.3331, 0.0152], ["C", 0.6667, 0.666, 0.0126], ["C", 0.8344, 0.003, 0.0125], ["C", 0.6646, 0.1657, 0.0148], ["C", 0.8353, 0.5016, 0.0121], ["C", 0.0006, 0.8333, 0.0142], ["C", 0.9992, 0.3341, 0.0131], ["Si", 0.1671, 0.6668, 0.0561], ["Si", 0.3329, 0.9998, 0.0559], ["Si", 0.1667, 0.1666, 0.0559], ["Si", 0.3333, 0.4994, 0.0556], ["Si", 0.4999, 0.8331, 0.0565], ["Si", 0.4998, 0.3332, 0.0563], ["Si", 0.6668, 0.6661, 0.0553], ["Si", 0.8337, 0.0009, 0.0554], ["Si", 0.6663, 0.1664, 0.0562], ["Si", 0.8338, 0.5005, 0.0552], ["Si", 1.0, 0.8332, 0.056], ["Si", 0.9994, 0.3333, 0.0554], ["C", 0.1667, 0.5, 0.0699], ["C", 0.3333, 0.8333, 0.0699], ["C", 0.1667, 1.0, 0.0699], ["C", 0.3333, 0.3333, 0.0699], ["C", 0.5, 0.6667, 0.0699], ["C", 0.5, 0.1667, 0.0699], ["C", 0.6667, 0.5, 0.0699], ["C", 0.8333, 0.8333, 0.0699], ["C", 0.6667, 1.0, 0.0699], ["C", 0.8333, 0.3333, 0.0699], ["C", 0.0, 0.6667, 0.0699], ["C", 0.0, 0.1667, 0.0699], ["Si", 0.1667, 0.5, 0.112], ["Si", 0.3333, 0.8333, 0.112], ["Si", 0.1667, 1.0, 0.112], ["Si", 0.3333, 0.3333, 0.112], ["Si", 0.5, 0.6667, 0.112], ["Si", 0.5, 0.1667, 0.112], ["Si", 0.6667, 0.5, 0.112], ["Si", 0.8333, 0.8333, 0.112], ["Si", 0.6667, 1.0, 0.112], ["Si", 0.8333, 0.3333, 0.112], ["Si", 0.0, 0.6667, 0.112], ["Si", 0.0, 0.1667, 0.112], ["C", 0.1667, 0.6667, 0.1261], ["C", 0.3333, 0.0, 0.1261], ["C", 0.1667, 0.1667, 0.1261], ["C", 0.3333, 0.5, 0.1261], ["C", 0.5, 0.8333, 0.1261], ["C", 0.5, 0.3333, 0.1261], ["C", 0.6667, 0.6667, 0.1261], ["C", 0.8333, 0.0, 0.1261], ["C", 0.6667, 0.1667, 0.1261], ["C", 0.8333, 0.5, 0.1261], ["C", 0.0, 0.8333, 0.1261], ["C", 0.0, 0.3333, 0.1261], ["Si", 0.1667, 0.6667, 0.1681], ["Si", 0.3333, 0.0, 0.1681], ["Si", 0.1667, 0.1667, 0.1681], ["Si", 0.3333, 0.5, 0.1681], ["Si", 0.5, 0.8333, 0.1681], ["Si", 0.5, 0.3333, 0.1681], ["Si", 0.6667, 0.6667, 0.1681], ["Si", 0.8333, 0.0, 0.1681], ["Si", 0.6667, 0.1667, 0.1681], ["Si", 0.8333, 0.5, 0.1681], ["Si", 0.0, 0.8333, 0.1681], ["Si", 0.0, 0.3333, 0.1681], ["C", 1.0, 0.5, 0.1819], ["C", 0.1667, 0.8333, 0.1819], ["C", 0.0, 0.0, 0.1819], ["C", 0.1667, 0.3333, 0.1819], ["C", 0.3333, 0.6667, 0.1819], ["C", 0.3333, 0.1667, 0.1819], ["C", 0.5, 0.5, 0.1819], ["C", 0.6667, 0.8333, 0.1819], ["C", 0.5, 1.0, 0.1819], ["C", 0.6667, 0.3333, 0.1819], ["C", 0.8333, 0.6667, 0.1819], ["C", 0.8333, 0.1667, 0.1819], ["Si", 1.0, 0.5, 0.2241], ["Si", 0.1667, 0.8333, 0.2241], ["Si", 0.0, 0.0, 0.2241], ["Si", 0.1667, 0.3333, 0.2241], ["Si", 0.3333, 0.6667, 0.2241], ["Si", 0.3333, 0.1667, 0.2241], ["Si", 0.5, 0.5, 0.2241], ["Si", 0.6667, 0.8333, 0.2241], ["Si", 0.5, 1.0, 0.2241], ["Si", 0.6667, 0.3333, 0.2241], ["Si", 0.8333, 0.6667, 0.2241], ["Si", 0.8333, 0.1667, 0.2241], ["C", 0.1667, 0.6667, 0.2381], ["C", 0.3333, 0.0, 0.2381], ["C", 0.1667, 0.1667, 0.2381], ["C", 0.3333, 0.5, 0.2381], ["C", 0.5, 0.8333, 0.2381], ["C", 0.5, 0.3333, 0.2381], ["C", 0.6667, 0.6667, 0.2381], ["C", 0.8333, 0.0, 0.2381], ["C", 0.6667, 0.1667, 0.2381], ["C", 0.8333, 0.5, 0.2381], ["C", 0.0, 0.8333, 0.2381], ["C", 0.0, 0.3333, 0.2381], ["H", 0.1667, 0.6667, 0.2619], ["H", 0.3333, 0.0, 0.2619], ["H", 0.1667, 0.1667, 0.2619], ["H", 0.3333, 0.5, 0.2619], ["H", 0.5, 0.8333, 0.2619], ["H", 0.5, 0.3333, 0.2619], ["H", 0.6667, 0.6667, 0.2619], ["H", 0.8333, 0.0, 0.2619], ["H", 0.6667, 0.1667, 0.2619], ["H", 0.8333, 0.5, 0.2619], ["H", 0.0, 0.8333, 0.2619], ["H", 0.0, 0.3333, 0.2619], ["O", 0.2359, 0.6902, 0.6958], ["Ti", 0.5969, 0.9869, 0.7298], ["Ti", 0.6288, 0.1538, 0.9436], ["O", 0.645, 0.3164, 0.9648], ["O", 0.1396, 0.1211, 0.8151], ["O", 0.665, 0.8176, 0.6452], ["O", 0.6849, 0.923, 0.7544], ["O", 0.1783, 0.494, 0.9146], ["Ti", 0.5771, 0.4128, 0.7939], ["Ti", 0.4669, 0.3177, 0.9368], ["O", 0.2564, 0.6841, 0.8362], ["O", 0.1527, 0.3185, 0.9635], ["O", 0.6485, 0.3071, 0.6445], ["O", 0.4199, 0.4362, 0.8056], ["Ti", 0.1567, 0.3136, 0.9235], ["Ti", 0.1942, 0.6335, 0.9379], ["O", 0.1113, 0.7884, 0.7485], ["Ti", 0.6507, 0.1593, 0.6717], ["O", 0.0173, 0.8262, 0.8047], ["O", 0.3384, 0.6857, 0.6458], ["O", 0.9946, 0.3975, 0.6989], ["Ti", 0.3613, 0.6377, 0.7245], ["O", 0.4986, 0.9897, 0.9645], ["O", 0.6588, 0.6064, 0.6965], ["Ti", 0.1492, 0.7496, 0.8176], ["O", 0.5935, 0.292, 0.8211], ["O", 0.6505, 0.8369, 0.9644], ["O", 0.849, 0.9389, 0.809], ["O", 0.5135, 0.6401, 0.7456], ["O", 0.0106, 0.9916, 0.9634], ["Ti", 0.9281, 0.6845, 0.7651], ["O", 0.215, 0.5533, 0.7516], ["Ti", 0.6413, 0.4681, 0.6718], ["O", 0.0019, 0.9363, 0.8559], ["O", 0.9234, 0.2962, 0.7566], ["O", 0.2945, 0.4354, 0.8526], ["O", 0.2897, 0.8828, 0.7931], ["Si", 0.0411, 0.8513, 0.8802], ["O", 0.9847, 0.026, 0.6458], ["O", 0.4389, 0.31, 0.6973], ["O", 0.0384, 0.5273, 0.9627], ["O", 0.1144, 0.189, 0.693], ["Ti", 0.4898, 0.2117, 0.7272], ["Ti", 0.5328, 0.8241, 0.9344], ["O", 0.6228, 0.4723, 0.9121], ["Ti", 0.9322, 0.0984, 0.6769], ["O", 0.5324, 0.3405, 0.7568], ["Ti", 0.8054, 0.1028, 0.8898], ["Ti", 0.1434, 0.5056, 0.6745], ["O", 0.3144, 0.3058, 0.914], ["O", 0.579, 0.7171, 0.9121], ["O", 0.6469, 0.0475, 0.8172], ["O", 0.8215, 0.1628, 0.6466], ["Ti", 0.6821, 0.9076, 0.829], ["O", 0.4932, 0.4739, 0.6473], ["Ti", 0.2897, 0.3027, 0.6751], ["Si", 0.2806, 0.8942, 0.7569], ["O", 0.1269, 0.9396, 0.9095], ["Ti", 0.4636, 0.5998, 0.8395], ["O", 0.8396, 0.7758, 0.7501], ["Ti", 0.3514, 0.8421, 0.6702], ["Ti", 0.6719, 0.7524, 0.7678], ["O", 0.8359, 0.9253, 0.6958], ["Ti", 0.0154, 0.8488, 0.9433], ["O", 0.7874, 0.6082, 0.647], ["O", 0.6834, 0.327, 0.6975], ["O", 0.3453, 0.175, 0.9642], ["O", 0.773, 0.9595, 0.8654], ["O", 0.7595, 0.1217, 0.6998], ["O", 0.6346, 0.1659, 0.7433], ["O", 0.5176, 0.9965, 0.6443], ["O", 0.2133, 0.8487, 0.6477], ["O", 0.8911, 0.734, 0.8981], ["O", 0.3072, 0.1838, 0.6463], ["Ti", 0.348, 0.8124, 0.8684], ["O", 0.9883, 0.1866, 0.904], ["O", 0.5258, 0.8108, 0.6988], ["O", 0.3046, 0.4915, 0.6959], ["O", 0.3336, 0.0569, 0.7442], ["O", 0.4369, 0.0019, 0.8591], ["O", 0.5011, 0.779, 0.8568], ["O", 0.4817, 0.0393, 0.6948], ["O", 0.3395, 0.782, 0.9104], ["Ti", 0.8402, 0.3416, 0.7261], ["O", 0.729, 0.5879, 0.7891], ["O", 0.4943, 0.4719, 0.9633], ["O", 0.5284, 0.1934, 0.9177], ["O", 0.8776, 0.5107, 0.7431], ["O", 0.1545, 0.8196, 0.9628], ["O", 0.3487, 0.6807, 0.9634], ["O", 0.1181, 0.3761, 0.8034], ["O", 0.022, 0.5893, 0.7957], ["O", 0.1713, 0.3594, 0.6468], ["O", 0.5752, 0.7316, 0.8065], ["Si", 0.0033, 0.9576, 0.82], ["O", 0.8547, 0.692, 0.9618], ["Ti", 0.2324, 0.3199, 0.8201], ["Ti", 0.6825, 0.6348, 0.8961], ["Ti", 0.6028, 0.152, 0.8425], ["O", 0.7514, 0.2168, 0.8695], ["O", 0.1344, 0.7906, 0.8623], ["O", 0.3979, 0.8508, 0.743], ["O", 0.8091, 0.1837, 0.9627], ["Ti", 0.06, 0.4553, 0.7751], ["Ti", 0.6685, 0.7753, 0.6839], ["O", 0.0253, 0.5133, 0.6454], ["O", 0.6521, 0.0109, 0.9168], ["O", 0.6091, 0.595, 0.8573]]}, "definitions": "The barrier for holes is the channel's valence edge less the insulator's, and that for electrons is the insulator's conduction edge less the channel's. By our own rule, the glass's valence edge passes over one filled level for every 20 anions, which in oxides usually puts it 0.2 to 0.7 eV under the highest, and with nitrogen can put it further. Its conduction edge passes over up to as many empty levels that are spread over fewer than ten atoms.", "notes_on_the_results": {"known_limit": "Against 12 measured cases on GaN and SiC, ten of this method's conduction edges were within about 0.8 eV, as often high as low. MgO's was about 3 eV too low, and that of an oxide of Al and Ti 1.5 eV too high. So a change in the barrier for electrons between insulators was no better than predicting none. "}, "run_times": ["r²SCAN and HSE06 on the channel's crystal (8 atoms): 8 s on 16 vCPUs (Intel Xeon).", "melt, quench and vibrations of the glass with PET-MAD, 6 runs (108 atoms): 3,238 to 3,544 s each on 4 vCPUs (AMD EPYC).", "r²SCAN relaxation of the glass in the DFT code, 6 runs (108 atoms): 211 to 749 s each on 16 vCPUs (AMD EPYC, Intel Xeon).", "levels of the glass in the DFT code, once with HSE06 and twice with dielectric-dependent PBE0, 6 runs (108 atoms): 334 to 877 s each on 16 vCPUs (AMD EPYC, Intel Xeon).", "melt and quench of the insulator on the channel with PET-MAD, 10 runs (276 atoms): 779 to 1,885 s each on 16 vCPUs (AMD EPYC, Intel Xeon).", "r²SCAN relaxation of the stack in the DFT code, 10 runs (372 atoms): 188 to 739 s each on 16 vCPUs (AMD EPYC, Intel Xeon)."]}